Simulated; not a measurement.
{"formula": "LiNbO3", "space_group": "R3c", "property": "point defect", "of": {"defect": "Nb on Li's site"}, "method": {"name": "r²SCAN supercell at one k-point, searched from several starting structures in PBEsol, relaxed in VASP, given its energies by single points in our DFT code, corrected for its size, and set against HSE06's band edges, with VASP's changes of energy in a larger supercell of 190 atoms", "program": "VASP 6.6.1 for the supercells' structures, with our DFT code for their energies, our DFT code for the band edges and the permittivity, and pydefect 0.10.1 for the correction", "known_error": "This sort of defect wasn't checked systematically, but donors' levels deeper than 0.1 eV were 0.4 eV from measured ones on average, and anion vacancies' 0.6 eV; formation energies were 0.5 eV off for Schottky and Frenkel pairs, nearly all in halides, and a like calculation of neutral oxygen vacancies was 0.8 eV off; those tests had no larger supercell. All those tests but the oxygen vacancies' had VASP's energies for the supercells, and not our DFT code's. The cells weren't relaxed again in our DFT code, which would usually change the energies only slightly. A capture's relaxation and emission peak are more sensitive to that."}, "notes": ["Charges from +4 to +2 were calculated, in a supercell of 80 atoms whose images lie 10.3 Å apart. There, at one mean-value k-point, away from Γ, VASP relaxed eleven defect structures with PBEsol, and then, with r²SCAN, the best at each charge that the defect held. A relaxation stops, often at its first step in the second functional, once it is predicted to gain under 4 meV more in the first or 8 meV in the second, and that gain is counted. One that runs out of steps may have up to 50 meV left. The size correction (after Kumagai and Oba) uses a static permittivity of 24 to 39 by axis.", "Where Nb has a partly filled d or f shell, its levels are less sure, since r²SCAN misplaces such a shell.", "The remaining notes are on the crystal's structure and ground state.", "In a wide-gap oxide of Ti, V, Nb, Ta, Mo or W, the gap in r²SCAN is typically 0 to 15% below the measured edge of absorption, by our tests."], "caution": "Some of these results are doubtful; see the notes after them.", "structure": {"cell": {"a": 5.137, "c": 13.885}, "sites": [["Li", "6a", 0, 0, 0], ["Nb", "6a", 0, 0, 0.2178], ["O", "18b", 0.0448, 0.3436, 0.2808]], "relaxed_in": "r²SCAN", "starting_structure": "a measured one from the Crystallography Open Database"}, "values": {"host_band_gap_eV": 5.03, "stable_charges": [4, 3, 2, 1], "further_charges_may_be_stable": true, "transition_levels": [{"charges": "+4/+3", "above_valence_band_eV": 3.94, "below_conduction_band_eV": 1.09}, {"charges": "+3/+2", "above_valence_band_eV": 3.99, "below_conduction_band_eV": 1.04}, {"charges": "+2/+1", "above_valence_band_eV": null, "below_conduction_band_eV": null}], "formation_energy_with_fermi_level_at_valence_band_top_eV": {"+4": -14.69, "+3": -10.75, "+2": -6.76, "+1": null}, "formation_energy_with_fermi_level_in_mid_gap_eV": -4.63, "growth_for_these_energies": {"favours_the_defect": "most", "chemical_potentials_from_elements_at_0_K_eV": {"Nb": -1.31, "Li": -2.01}, "in_equilibrium_with": ["solid LiNb₃O₈ from the Materials Project", "solid LiNbO₂ from the Materials Project"]}, "opposite_growth": {"chemical_potentials_from_elements_at_0_K_eV": {"Nb": -7.71, "Li": -2.97}, "in_equilibrium_with": ["O₂ gas at 1000 K and 1 bar", "solid Li₃NbO₄ from the Materials Project"], "adds_to_formation_energy_eV": 5.45}, "unpaired_electrons": {"+4": 0, "+3": 1, "+2": 0}, "capture_of_a_carrier": {"charge_before": 3, "captures": "hole", "zero_phonon_line_eV": 3.94, "relaxation_energy_eV": 0.78, "mean_phonon_energy_meV": 77, "huang_rhys_factor": 10.1, "classical_barrier_to_nonradiative_capture_eV": 3.17, "emission_peak_if_radiative_eV": 3.16, "emission_width_at_300_K_eV": 0.61}}, "ground_state": {"method": "r²SCAN", "program": "our DFT code", "energy_above_hull_meV_per_atom": 0, "magnetic_order": "none"}, "notes_on_the_results": {"notes": ["Aligned by the mean electrostatic potential, HSE06's valence-band top lies 0.72 eV below r²SCAN's, and its conduction-band bottom 0.37 eV above r²SCAN's, whose gap is 3.94 eV with the supercell's settings. Unless it is said below, a deep level stays put while those edges move, so its depth changes by that edge's shift.", "The formation energies and levels are from single points in our DFT code with r²SCAN, at the same k-point, on the structures that VASP relaxed: the perfect cell's and the defect's at charges of +4, +3 and +2. The elements' energies are our DFT code's too, as the chemical potentials are. The structures, the spins, the orbitals that decide which states count, the band masses, the changes in the larger supercell and the relaxation that follows a capture are VASP's. So are r²SCAN's own gap and band edges above, and the energy by which the perfect crystal traps a carrier, which therefore compares only roughly with the energies here.", "With r²SCAN, VASP also relaxed the states that are stable or nearly so in a larger supercell, of 190 atoms whose images lie 13.7 Å apart, and corrected them likewise. That changed their energies by +0.12 eV at +4, +0.06 eV at +3 and +0.08 eV at +2. The results include those changes, while the structures, the relaxation that follows a capture and any other state's energy are the first cell's. Counting from the valence-band top, the first cell alone gave (+4/+2) at 3.99 eV; (+2/+1) not settled; (+1/0) not settled. A still larger cell might move the formation energy by up to as much again, either way.", "The level (+2/+1) isn't settled: at a charge of +1, its electron might trap itself in so polar a crystal, and no distortion that would trap it was calculated. It isn't known whether the defect can turn negative.", "At a charge of +4, it has 6 O at 1.93 to 2.12 Å, where Li had 6 O at 2.05 to 2.24 Å. At a charge of +3, with one unpaired electron and 58% of the atoms' spin on one Nb, it has 6 O at 1.96 to 2.16 Å, where Li had 6 O at 2.05 to 2.24 Å. At a charge of +2, it has 6 O at 1.96 to 2.22 Å, where Li had 6 O at 2.05 to 2.24 Å, and lies 0.3 Å off the site.", "At a charge of +3 the defect can capture a hole from the valence-band top, which frees 3.94 eV. The atoms then move, by 1.4 amu^½ Å in mass-weighted distance, and give 0.78 eV to phonons, so the emission peaks at 3.16 eV. Of that relaxation, 0.40 eV is the correction for the cell's size, mostly for the ions' polarisation beyond it. The motion and its forces are only those within the cell. By the forces that set off that motion, the phonons' mean energy is 77 meV, and so the Huang–Rhys factor is 10. That makes the band 0.58 eV wide at half its height in the cold, and 0.61 eV at 300 K. The two states' parabolas cross 3.2 eV up, which is the classical barrier to capture without light. Any error in HSE06's gap passes into these energies. Stiff modes rule the phonons' mean energy, so the Huang–Rhys factor is a lower bound. The hole is taken from its band's edge, though by this method it first traps itself in this crystal, by 0.73 eV, which would lower the zero-phonon line by as much. In our tests in GaN, this method's emission peaks were 0.15 to 0.9 eV too low.", "These further numbers aren't settled. With a calculated band mass of 1.1 free-electron masses, a hydrogen-like model would bind the electron at a charge of +1 by roughly 0.054 eV.", "Whether a charge more negative than +1 is stable isn't known, since that turns on an energy that this method can't give.", "These numbers aren't settled, and are only for information. With the Fermi level at the valence-band top, the formation energy came out at −1.79 eV or less at a charge of +1 and 3.23 eV or less at 0. A bound isn't a run's energy, but that of the next charge with a weakly bound carrier added.", "O₂ is taken as no richer than at 1000 K and 1 bar, and all else is at 0 K. With the Fermi level less than 3.67 eV above the valence-band top its energy is below zero, so it would form until it had pushed the Fermi level back.", "The charge +3 is stable by only 0.03 eV, which is within this method's error, so it may not be stable at all. Only the nearest neighbours are listed, so longer bonds may be left out. In such a compound of Nb, HSE06's gap may be too wide as well as too narrow, and the levels' depths err with it. The edges' error also passes into the formation energies of charged states, and of those with a shallow or localised carrier."]}, "run_times": {"this_property": ["Our DFT code, r²SCAN single point, 5 runs: from 6 s (10 atoms, 108 k-points) to 74 s (80 atoms, 1 k-point, spin-polarised, charged cell) on 4 vCPUs, summing to 2.5 min.", "Our DFT code, HSE06 single point with band energies (10 atoms, 4×4×4 k-mesh, bands at 5 k-points): 23 s on 16 vCPUs (AMD EPYC).", "Our DFT code, r²SCAN single point with band energies (10 atoms, 6×6×6 k-mesh, bands at 4 k-points): 8 s on 4 vCPUs (AMD EPYC).", "Our DFT code, r²SCAN DFPT Γ-point phonons, permittivity and Born charges with their ground state (10 atoms, 108 k-points, 108-point k-mesh for the density and further k-points of its own for the field's response): 26 s on 4 vCPUs (AMD EPYC 9R45).", "pydefect, finite-size charge corrections, 19 runs: 2 to 4 s each on 4 vCPUs, summing to 46 s.", "Its runs, timed or not, include those on the perfect crystal, and any on an element, but not those behind its hull of competing phases."]}}